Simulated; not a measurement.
{"formula": "NaSi3BO8", "space_group": "P-1", "property": "dielectric response", "method": {"name": "r²SCAN perturbation theory, at 0 K", "program": "dft", "known_error": "In our tests against measurements, in r²SCAN, electronic permittivities of main-group and closed-shell compounds were typically 4% too high (65 crystals), and static ones under 20 were 4% off (85, mostly measured at room temperature)."}, "notes": ["The indices and the reflectance, at normal incidence, hold well below the gap and above the vibrations, and the polarisability is by Clausius and Mossotti's relation. A single permittivity is a mean over directions, and the single index and the reflectance follow from the mean electronic permittivity. The principal indices are listed lowest first, and the birefringence is their spread.", "Tensors have x along a and y in the plane of a and b, and a Born tensor is that of the atom at its site's listed position, with a row for each direction of the field. An element's sites are numbered in the structure's order.", "The listed frequencies are harmonic, at Γ and transverse, with each degenerate set given once. Stability away from Γ wasn't calculated.", "The remaining notes are on the crystal's structure and ground state.", "The gap in r²SCAN is typically 20 to 30% too narrow, by our tests."], "structure": {"cell": {"a": 6.818, "b": 7.194, "c": 7.441, "alpha": 115.37, "beta": 100.68, "gamma": 107.03}, "sites": [["Na", "2i", 0.1322, 0.2629, 0.2483], ["Si", "2i", 0.2096, 0.8161, 0.1964], ["Si", "2i", 0.3192, 0.8028, 0.6009], ["Si", "2i", 0.3541, 0.5471, 0.8192], ["B", "2i", 0.2216, 0.173, 0.8523], ["O", "2i", 0.0035, 0.143, 0.8722], ["O", "2i", 0.2035, 0.7085, 0.3491], ["O", "2i", 0.2119, 0.9427, 0.7492], ["O", "2i", 0.2349, 0.6506, 0.982], ["O", "2i", 0.2721, 0.2801, 0.7303], ["O", "2i", 0.2748, 0.571, 0.6101], ["O", "2i", 0.3827, 0.3103, 0.0735], ["O", "2i", 0.4181, 0.0619, 0.3256]], "relaxed_in": "r²SCAN", "starting_structure": "a measured one from the Crystallography Open Database"}, "values": {"static_permittivity": 5.75, "electronic_permittivity": 2.46, "ionic_permittivity": 3.29, "refractive_index": 1.57, "principal_refractive_indices": [1.559, 1.568, 1.574], "birefringence": 0.014, "reflectance_below_the_gap": 0.049, "electronic_polarisability_Å3_per_formula_unit": 11.5, "static_permittivity_tensor": [[6.08, -0.89, 0.62], [-0.89, 6.08, -0.58], [0.62, -0.58, 5.09]], "electronic_permittivity_tensor": [[2.47, 0, 0.01], [0, 2.46, -0.01], [0.01, -0.01, 2.44]], "born_charges_e": [{"site": "Na", "mean": 1.14, "tensor": [[1.13, 0.01, -0.02], [0.02, 1.18, -0.01], [-0.03, -0.02, 1.12]]}, {"site": "Si1", "mean": 3.33, "tensor": [[3.61, 0.06, 0.06], [0.15, 2.94, 0.13], [-0.05, -0.16, 3.42]]}, {"site": "Si2", "mean": 3.25, "tensor": [[3.02, 0.05, -0.05], [0, 3.36, -0.06], [0.06, -0.29, 3.36]]}, {"site": "Si3", "mean": 3.21, "tensor": [[3.08, 0.03, 0.01], [-0.12, 3.41, -0.28], [0.02, -0.07, 3.15]]}, {"site": "B", "mean": 2.59, "tensor": [[2.9, -0.15, 0.14], [0, 2.61, 0.04], [0.09, 0.38, 2.25]]}, {"site": "O1", "mean": -1.73, "tensor": [[-2.88, 0.11, -0.18], [-0.01, -1.21, 0.08], [-0.18, 0.06, -1.11]]}, {"site": "O2", "mean": -1.69, "tensor": [[-1.14, -0.02, -0.13], [0, -1.59, 0.54], [-0.14, 0.68, -2.35]]}, {"site": "O3", "mean": -1.67, "tensor": [[-1.74, 0.49, 0.52], [0.47, -1.8, -0.49], [0.5, -0.48, -1.48]]}, {"site": "O4", "mean": -1.75, "tensor": [[-1.98, 0.13, 0.83], [0.15, -1.17, -0.22], [0.82, -0.22, -2.09]]}, {"site": "O5", "mean": -1.61, "tensor": [[-1.15, -0.01, 0.04], [-0.06, -2.4, 0.18], [0.03, 0.01, -1.28]]}, {"site": "O6", "mean": -1.7, "tensor": [[-1.09, 0.17, -0.13], [0.21, -2.33, 0.53], [-0.15, 0.56, -1.67]]}, {"site": "O7", "mean": -1.66, "tensor": [[-1.79, -0.23, -0.65], [-0.17, -1.26, -0.04], [-0.59, -0.15, -1.93]]}, {"site": "O8", "mean": -1.7, "tensor": [[-1.96, -0.64, -0.42], [-0.62, -1.73, -0.39], [-0.39, -0.3, -1.4]]}], "infrared_active_frequencies_cm-1": [101, 114, 183, 191, 208, 232, 244, 272, 296, 309, 338, 352, 375, 411, 430, 446, 455, 465, 497, 531, 612, 640, 684, 724, 778, 859, 921, 944, 966, 1001, 1026, 1048, 1120, 1134, 1168, 1176], "permittivity_that_each_adds": [0.56, 0.29, 0.22, 0.07, 0.05, 0.07, 0.02, 0.01, 0.01, 0.01, 0.02, 0.05, 0.22, 0.1, 0.06, 0.11, 0.16, 0.05, 0.06, 0.05, 0.02, 0.14, 0.05, 0.02, 0.01, 0.03, 0.03, 0.11, 0.25, 0.13, 0.12, 0.05, 0.04, 0.07, 0.01, 0.03], "other_optical_frequencies_cm-1": [84, 104, 115, 138, 156, 183, 197, 197, 207, 224, 248, 290, 306, 315, 326, 394, 406, 426, 440, 467, 500, 517, 540, 579, 637, 707, 749, 811, 878, 896, 956, 973, 1001, 1018, 1037, 1060, 1130, 1161, 1174], "highest_polar_longitudinal_frequency_cm-1": 1252}, "measured": ["Measured: refractive index 1.573 (reedmergnerite, single crystal, at 589 nm, greatest principal value).", "Measured: refractive index 1.554 (reedmergnerite, single crystal, at 589 nm, least principal value)."], "ground_state": {"method": "r²SCAN", "program": "dft", "energy_above_hull_meV_per_atom": 0, "magnetic_order": "none"}, "notes_on_the_results": {"notes": ["Of the 3.29 that the ions add to the mean permittivity, 0.56 comes from the vibration at 101 cm⁻¹ (kinetic energy 57% Na and 39% O) and 0.29 from that at 114 cm⁻¹ (64% O and 32% Na). The polar vibrations' mean frequency, weighted by what each adds and taken over inverse squares, is 186 cm⁻¹.", "The lowest optical vibration's kinetic energy is 61% Na and 31% O, and the highest one's 79% O and 15% Si.", "The structure's symmetry forbids piezoelectricity."]}, "run_times": {"this_property": ["r²SCAN DFPT Γ-point phonons, permittivity and Born charges with their ground state (26 atoms, 36 k-points, further k-points of its own for the field's response): 57 s on 16 vCPUs (AMD EPYC)."]}}